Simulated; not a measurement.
{"formula": "HfTiFe2Rh2Al2", "space_group": "P-4m2", "property": "relaxed structure and formation energy", "method": {"name": "r²SCAN", "program": "dft", "known_error": "On alloys and other crystals with few anions or none in our tests, it missed measured formation enthalpies by 0.05 eV per atom and volumes by 1.5% on average. Its competing phases and elements may have used any of our builds. Put on one zero, their energies agreed within 0.13 meV per atom in nine of ten, but about one magnetic run in fifty ended in another state."}, "notes": ["A learned potential took the relaxation's first steps, and DFT finished it. No distortion of lower symmetry was looked for, except any that an order of spins or orbitals brings, so the crystal may be unstable against one.", "The values with spin–orbit coupling rest on a further run, with no atom moved. All the others leave it out.", "The hull is built from a list of measured and predicted phases of these elements, in the same method. Most of those were relaxed by a learned potential and then loosely by DFT, which in a few left the potential's cell as it was.", "In our tests the cohesive energies of 22 transition metals missed by 0.4 eV per atom on average, and a compound carries its elements' errors in proportion.", "A label such as Al1 counts that element's sites, in the structure's order.", "Our list of phases has no other structure of this formula, so none was compared.", "r²SCAN puts the magnetic metals Cr, Fe and Co too low in energy beside many of their compounds, so one that has been made can seem unstable, most of all where that element is among its competing phases. In our tests, the formation energies of CoSb, Co₂P, Zr₂Co, HfCo₂, FeGe, FeSi and Cr₃Si lay about 0.1 to 0.2 eV per atom above measured ones, but those of Pt's alloys with Cr or Fe (CrPt₃, FePt, FePt₃ and Fe₃Pt) lay about as far below.", "In an intermetallic compound, boride, carbide or silicide of a transition metal, the gap in r²SCAN can be too wide as well as too narrow."], "caution": "Some of these results are doubtful; see the notes after them.", "values": {"formation_energy_eV_per_atom": -0.689, "energy_above_hull_meV_per_atom": 38, "cohesive_energy_eV_per_atom": 5.49, "band_gap_eV": 0.34, "gap_is_direct": false, "least_direct_gap_eV": 0.35, "density_g_per_cm3": 9.07, "volume_Å3_per_atom": 13.68, "magnetic_order": "none", "formation_energy_with_spin_orbit_eV_per_atom": -0.692, "band_gap_with_spin_orbit_eV": 0.32, "least_direct_gap_with_spin_orbit_eV": 0.34, "dimensions_of_bonding": 3, "is_polar": false, "nearest_neighbours_Å": {"Fe–Al": 2.58, "Rh–Al": 2.58, "Ti–Fe": 2.58, "Ti–Rh": 2.58, "Hf–Rh": 2.64}, "neighbours": {"Hf": "4 Rh at 2.64 Å, 4 Fe at 2.64 Å and 6 Al (4 at 3.01 and 2 at 3.02 Å)", "Ti": "4 Fe at 2.58 Å, 4 Rh at 2.58 Å and 6 Al (4 at 3.01 and 2 at 3.02 Å)", "Fe": "2 Ti at 2.58 Å, 4 Al (2 at 2.58 and 2 at 2.64 Å), 2 Hf at 2.64 Å and 5 Rh (1 at 2.91 and 4 at 3.01 Å)", "Rh": "2 Ti at 2.58 Å, 4 Al (2 at 2.58 and 2 at 2.64 Å), 2 Hf at 2.64 Å and 5 Fe (1 at 2.91 and 4 at 3.01 Å)", "Al1": "4 Rh at 2.64 Å, 4 Fe at 2.64 Å, 4 Hf at 3.01 Å and 2 Ti at 3.02 Å", "Al2": "4 Fe at 2.58 Å, 4 Rh at 2.58 Å, 4 Ti at 3.01 Å and 2 Hf at 3.02 Å"}, "lowest_mixture_of_other_formulas": [{"formula": "TiFeRhAl", "space_group": "F-43m", "share_of_atoms": 0.333, "formation_energy_eV_per_atom": -0.727, "structure_is_from": "Alexandria"}, {"formula": "HfFe2", "space_group": "Fd-3m", "share_of_atoms": 0.25, "formation_energy_eV_per_atom": -0.256, "structure_is_from": "the Materials Project"}, {"formula": "Rh2HfAl", "space_group": "I4/mmm", "share_of_atoms": 0.167, "formation_energy_eV_per_atom": -1.094, "structure_is_from": "OQMD"}, {"formula": "Ti8Rh7Al15", "space_group": "Imm2", "share_of_atoms": 0.156, "formation_energy_eV_per_atom": -0.83, "structure_is_from": "the Materials Project"}, {"formula": "RhAl", "space_group": "Pm-3m", "share_of_atoms": 0.094, "formation_energy_eV_per_atom": -1.167, "structure_is_from": "the Materials Project"}], "energy_above_that_mixture_meV_per_atom": 38}, "structure": {"cell": {"a": 4.258, "c": 6.036}, "sites": [["Hf", "1a", 0, 0, 0], ["Ti", "1c", 0.5, 0.5, 0.5], ["Fe", "2g", 0, 0.5, 0.2594], ["Rh", "2g", 0, 0.5, 0.7417], ["Al", "1b", 0.5, 0.5, 0], ["Al", "1d", 0, 0, 0.5]], "relaxed_in": "r²SCAN", "before_relaxation": {"source": "a calculated one from the Open Quantum Materials Database", "space_group": "P-4m2", "cell": {"a": 4.278, "c": 6.069}, "sites": [["Hf", "1a", 0, 0, 0], ["Ti", "1c", 0.5, 0.5, 0.5], ["Fe", "2g", 0, 0.5, 0.2595], ["Rh", "2g", 0, 0.5, 0.742], ["Al", "1b", 0.5, 0.5, 0], ["Al", "1d", 0, 0, 0.5]]}}, "notes_on_the_results": {"notes": ["With a gap as narrow as this crystal's, r²SCAN can put the wrong valley lowest, as it does in Ge.", "The formation energy is relative to hcp Hf, ω-Ti (lower in r²SCAN than its usual form), ferromagnetic bcc Fe, fcc Rh and fcc Al.", "No lower state came from starting with parallel or opposed spins.", "The band gap is indirect, from Γ to a point near k = (0.31, 0.31, 0). The least direct gap lies at Γ. Here k is in the reciprocal axes of the conventional cell."]}, "run_times": {"relaxation_and_ground_state": ["The learned potential PET-OMat, first guess at the structure, which DFT may not use (8 atoms): 7 s on 4 vCPUs (AMD EPYC).", "r²SCAN single point, 7 runs (8 atoms): from 8 s (245 k-points, light settings) to 39 s (392 k-points, spin-polarised, light settings) on 4 vCPUs, summing to 1.9 min.", "r²SCAN single point, 3 runs (16 atoms, spin-polarised, light settings): from 17 s (200 k-points) to 22 s (196 k-points) on 16 vCPUs (AMD EPYC), summing to 58 s.", "r²SCAN relaxation (8 atoms, 245 k-points, 5 steps): 15 s on 4 vCPUs (AMD EPYC).", "r²SCAN relaxation, 4 runs (8 atoms, 294 k-points, spin-polarised, 8 steps): 24 to 32 s each on 16 vCPUs (AMD EPYC), summing to 1.9 min.", "r²SCAN single point, 2 runs (8 atoms, spin-polarised, light settings): 51 s (392 k-points) and 55 s (400 k-points) on 4 vCPUs (AMD EPYC).", "r²SCAN single point with band energies, 2 runs (8 atoms, 192 k-points): 14 s (bands at 31 k-points) and 26 s (bands at 124 k-points) on 4 vCPUs (AMD EPYC).", "r²SCAN+SOC single point with band energies (8 atoms, 96 k-points, bands at 11 k-points): 21 s on 4 vCPUs (AMD EPYC).", "Together these used 66 vCPU-minutes."]}}